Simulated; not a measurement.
{"formula": "Ba2TeBr2F", "space_group": "Ibam", "property": "relaxed structure and formation energy", "method": {"name": "r²SCAN+rVV10", "program": "dft"}, "notes": ["A learned potential took the relaxation's first steps, and DFT finished it. No distortion of lower symmetry was looked for, except any that an order of spins or orbitals brings, so the crystal may be unstable against one.", "The values with spin–orbit coupling rest on a further run, with no atom moved and the spins started along c. All the others leave it out.", "The hull is built from a list of measured and predicted phases of these elements, in the same method. Most of those were relaxed by a learned potential and then loosely by DFT, which in a few left the potential's cell as it was.", "The states at the Fermi level are averaged over about 0.1 eV.", "The formation energy is relative to bcc Ba, trigonal Te, solid Br₂ and F₂ molecules.", "Our list of phases has no other structure of this formula, so none was compared.", "Without a U, r²SCAN+rVV10 can turn an insulating oxide or halide with moments into a metal.", "r²SCAN+rVV10 can give a metal moments that are too large, or that the real one lacks, and can choose the wrong order."], "caution": "Some of these results are doubtful; see the notes after them.", "structure": {"cell": {"a": 8.772, "b": 14.473, "c": 6.155}, "sites": [["Ba", "8j", 0.1789, 0.394, 0], ["Te", "4a", 0, 0, 0.25], ["Br", "8j", 0.1642, 0.6881, 0], ["F", "4b", 0.5, 0, 0.25]], "relaxed_in": "r²SCAN+rVV10", "before_relaxation": {"source": "a calculated one from the Alexandria database", "space_group": "Ibam", "cell": {"a": 8.773, "b": 15.285, "c": 6.156}, "sites": [["Ba", "8j", 0.1797, 0.3924, 0], ["Te", "4a", 0, 0, 0.25], ["Br", "8j", 0.1639, 0.6909, 0], ["F", "4b", 0.5, 0, 0.25]]}}, "values": {"formation_energy_eV_per_atom": -2.672, "energy_above_hull_meV_per_atom": 64, "cohesive_energy_eV_per_atom": 4.47, "band_gap_eV": 0.0, "states_at_fermi_level_per_eV_per_atom": 0.17, "unenhanced_sommerfeld_coefficient_mJ_per_K2_per_mol_of_atoms": 0.4, "density_g_per_cm3": 4.94, "volume_Å3_per_atom": 32.56, "magnetic_order": "ferromagnetic", "kind_of_order_is_decided_in_this_method": false, "net_moment_μB_per_formula_unit": 0.1, "formation_energy_with_spin_orbit_eV_per_atom": -2.671, "band_gap_with_spin_orbit_eV": 0.0, "states_at_fermi_level_with_spin_orbit_per_eV_per_atom": 0.17, "dimensions_of_bonding": 3, "is_polar": false, "nearest_neighbours_Å": {"Ba–F": 2.68, "Te–Te": 3.08, "Ba–Br": 3.24}, "neighbours": {"Ba": "2 F at 2.68 Å (70° apart), 4 Br (1 at 3.24, 1 at 3.28 and 2 at 3.30 Å) and 2 Te at 3.56 Å", "Te": "2 Te at 3.08 Å (180° apart) and 4 Ba at 3.56 Å", "Br": "4 Ba (1 at 3.24, 1 at 3.28 and 2 at 3.30 Å)", "F": "4 Ba at 2.68 Å"}, "lowest_mixture_of_other_formulas": [{"formula": "BaBrF", "space_group": "P4/nmm", "share_of_atoms": 0.5, "formation_energy_eV_per_atom": -3.477, "structure_is_from": "the Materials Project"}, {"formula": "BaBr2", "space_group": "Pnma", "share_of_atoms": 0.25, "formation_energy_eV_per_atom": -2.556, "structure_is_from": "the Materials Project"}, {"formula": "BaTe2", "space_group": "I4/mcm", "share_of_atoms": 0.25, "formation_energy_eV_per_atom": -1.433, "structure_is_from": "the Materials Project"}], "energy_above_that_mixture_meV_per_atom": 64}, "notes_on_the_results": {"notes": ["Through its 2 Te, 4 Br and 2 F, Ba shares faces with 2 Ba, edges with 6 Ba, and corners with 6 Ba.", "The magnetic order is undecided, since no order with opposed spins was tried.", "Its electrons could fill whole bands, but these overlap the next by at least 0.71 eV."], "on_the_method": {"known_error": "On compounds with a large volume per atom in our tests, it missed measured formation enthalpies by 0.06 eV per atom and volumes by 1.7% on average. Its competing phases and elements may have used any of our builds. Put on one zero, their energies agreed within 0.13 meV per atom in nine of ten, but about one magnetic run in fifty ended in another state."}}, "run_times": {"relaxation_and_ground_state": ["The learned potential PET-MAD, first guess at the structure, which DFT may not use (12 atoms): 13 s on 4 vCPUs (Intel Xeon).", "r²SCAN+rVV10 single point, 4 runs (12 atoms): from 16 s (48 k-points, light settings) to 29 s (48 k-points, spin-polarised, light settings) on 4 vCPUs (Intel Xeon), summing to 95 s.", "r²SCAN+rVV10 single point, 2 runs (12 atoms, 240 k-points): 11 s and 21 s (spin-polarised) on 16 vCPUs (Intel Xeon).", "r²SCAN+rVV10 relaxation (12 atoms, 120 k-points, spin-polarised, 6 steps): 24 s on 16 vCPUs (Intel Xeon).", "r²SCAN+rVV10 single point with band energies (12 atoms, 240 k-points, bands at 102 k-points, spin-polarised): 49 s on 16 vCPUs (Intel Xeon).", "r²SCAN+rVV10 single point with density of states (12 atoms, 48 k-points, 384-point k-mesh for the density of states, spin-polarised): 30 s on 16 vCPUs (Intel Xeon).", "r²SCAN+rVV10+SOC single point with density of states (12 atoms, 48 k-points, 384-point k-mesh for the density of states): 73 s on 16 vCPUs (Intel Xeon).", "Together these used 63 vCPU-minutes."]}}